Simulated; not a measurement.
{"formula": "Al2BiAs", "space_group": "I-42d", "property": "electronic permittivity and Born charges", "method": {"name": "HSE06 perturbation theory, with the ions held, on the structure from r²SCAN+rVV10", "program": "dft", "known_error": "In our tests of HSE06 on 19 crystals without moments, the electronic permittivity was typically 2% from the measured one, and at worst 35% too low."}, "notes": ["Those differ slightly, which adds to the error of any difference between the runs, and can by itself fail a check.", "The indices and the reflectance, at normal incidence, hold well below the gap and above the vibrations, and the polarisability is by Clausius and Mossotti's relation. A single permittivity is a mean over directions, and the single index and the reflectance follow from the mean electronic permittivity. The principal indices are listed lowest first, and the birefringence is their spread.", "Tensors have x along a and y in the plane of a and b, and a Born tensor is that of the atom at its site's listed position, with a row for each direction of the field.", "The structure's stability wasn't tested in HSE06.", "The values leave out spin–orbit coupling.", "The remaining notes are on the crystal's structure and ground state.", "Without spin–orbit coupling, the gap in r²SCAN+rVV10 of a compound of Pb, Bi or Po can be far wider than the real one, as it is in PbTe and Bi₂Te₃.", "With spin–orbit coupling a gap in r²SCAN+rVV10 is usually too narrow, so it needn't be nearer the real one than the gap without."], "caution": "Some of these results are doubtful; see the notes after them.", "structure": {"cell": {"a": 6.004, "c": 11.914}, "sites": [["Al", "8d", 0.2852, 0.25, 0.125], ["Bi", "4a", 0, 0, 0], ["As", "4b", 0, 0, 0.5]], "relaxed_in": "r²SCAN+rVV10", "starting_structure": "a calculated one from the Alexandria database"}, "values": {"electronic_permittivity": 10.8, "refractive_index": 3.29, "principal_refractive_indices": [3.29, 3.29, 3.299], "birefringence": 0.009, "reflectance_below_the_gap": 0.285, "electronic_polarisability_Å3_per_formula_unit": 19.6, "electronic_permittivity_tensor": [[10.8, 0, 0], [0, 10.8, 0], [0, 0, 10.9]], "born_charges_e": [{"site": "Al", "mean": 2.03, "tensor": [[2.08, 0, 0], [0, 2.05, -0.01], [0, 0.09, 1.98]]}, {"site": "Bi", "mean": -1.44, "tensor": [[-1.54, -0.04, 0], [0.04, -1.54, 0], [0, 0, -1.23]]}, {"site": "As", "mean": -2.63, "tensor": [[-2.59, -0.03, 0], [0.03, -2.59, 0], [0, 0, -2.73]]}]}, "ground_state": {"method": "r²SCAN+rVV10", "program": "dft", "energy_above_hull_meV_per_atom": 44, "magnetic_order": "none"}, "notes_on_the_results": {"notes": ["The field's k-mesh was a little too coarse. So HSE06's response is corrected by two thirds of the change that r²SCAN shows from that mesh to a converged one, since HSE06's electronic permittivity changed by about that share in our tests. Uncorrected, the mean electronic permittivity is 10.62.", "Where the gap without exact exchange is narrow or closed, as it is here, HSE06's electronic permittivity can be far off."]}, "run_times": {"this_property": ["HSE06 single point (8 atoms, 36 k-points): 18 s on 16 vCPUs (AMD EPYC).", "HSE06 DFPT permittivity and Born charges with their ground state (8 atoms, 36 k-points): 13 min on 16 vCPUs (AMD EPYC).", "HSE06 DFPT permittivity and Born charges with their ground state (8 atoms, 147 k-points): 24 min on 32 vCPUs (AMD EPYC).", "r²SCAN DFPT permittivity and Born charges with their ground state (8 atoms, 36 k-points): 69 s on 4 vCPUs (AMD EPYC).", "r²SCAN DFPT permittivity and Born charges with their ground state (8 atoms, 147 k-points): 79 s on 16 vCPUs (AMD EPYC).", "r²SCAN DFPT permittivity and Born charges with their ground state (8 atoms, 5×5×5 k-mesh, 9×9×9 k-mesh for the density and further k-points of its own for the field's response): 74 s on 16 vCPUs (AMD EPYC).", "Together these used 17 vCPU-hours."]}}